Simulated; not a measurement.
{"formula": "BaSr4O5", "space_group": "C2/m", "property": "core-level binding energy in X-ray photoemission", "of": {"line": "O 1s"}, "method": {"name": "HSE06 without the valence electrons' spin–orbit coupling, with a core electron taken out of one atom in a supercell of 50 atoms, and the valence electrons relaxed (ΔSCF)", "program": "dft", "known_error": "In our tests without moments, this calculation in HSE06 missed 25 measured lines of B to Ti by 0.45 eV on average, mostly on the low side."}, "notes": ["The hole leaves the supercell charged. The DFT code adds 0.59 eV for its periodic images, with the electrons' permittivity of 3.6 that it gives in r²SCAN.", "Counted from the valence band's top, an energy tells as much of that top as of the atom's charge, and a spectrum that is counted from the Fermi level would lie higher.", "The sites of O are numbered as the structure lists them, and a value without a site is the mean over its atoms.", "The energies are the calculation's own, with no measured line to set their scale. In the supercell, the DFT code's search for a lower state of the electrons was off. Satellites, vibrations and surfaces are left out.", "The remaining notes are on the crystal's structure and ground state.", "The gap in r²SCAN is typically 20 to 30% too narrow, by our tests."], "structure": {"cell": {"a": 12.295, "b": 3.698, "c": 9.095, "beta": 119.55}, "sites": [["Ba", "2a", 0, 0, 0], ["Sr", "4i", 0.1982, 0, 0.7963], ["Sr", "4i", 0.399, 0, 0.5952], ["O", "2c", 0, 0, 0.5], ["O", "4i", 0.2038, 0, 0.309], ["O", "4i", 0.3943, 0, 0.108]], "relaxed_in": "r²SCAN", "starting_structure": "a calculated one from the Alexandria database"}, "values": {"binding_energy_from_the_valence_band_top_eV": 525.65, "binding_energy_from_the_valence_band_top_by_site_eV": {"O1": 525.74, "O2": 525.66, "O3": 525.6}, "counted_from": "the valence band's top"}, "ground_state": {"method": "r²SCAN", "program": "dft", "energy_above_hull_meV_per_atom": 17, "magnetic_order": "none"}, "notes_on_the_results": {"notes": ["The same calculation in plain r²SCAN gives a mean of 527.11 eV. Part of that difference is the core's own, and alike in all of the element's crystals."]}, "run_times": {"this_property": ["HSE06 single point (10 atoms, 20 k-points): 6 s on 16 vCPUs (Intel Xeon).", "r²SCAN DFPT permittivity and Born charges with their ground state (10 atoms, 54 k-points, further k-points of its own for the field's response): 12 s on 16 vCPUs (Intel Xeon).", "pydefect, image-charge correction: 2 s on 4 vCPUs (AMD EPYC).", "HSE06 ΔSCF core-level binding energy from a ground state and a spin-polarised core-hole run, 3 runs (50 atoms, 4 k-points): 12 to 17 min each on 16 vCPUs (Intel Xeon), summing to 41 min.", "r²SCAN single point (10 atoms, 20 k-points): 4 s on 4 vCPUs (AMD EPYC).", "r²SCAN ΔSCF core-level binding energy from a ground state and a spin-polarised core-hole run, 3 runs (50 atoms, 4 k-points): 42 to 79 s each on 16 vCPUs (Intel Xeon), summing to 3.1 min.", "Together these used 12 vCPU-hours."]}}